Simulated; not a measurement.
{"guest": "Si", "face": "Rh(111)", "about": "Si on the face and between the atoms under it. That bears on whether it gathers at the face of a growing film of Rh, or is buried in it. The face was cut from the crystal with a = 3.81 Å. In r²SCAN+rVV10 a thinner clean slab has a lower magnetic state, which isn't used.", "coverage": "1 Si atom in the cell, or 1.8 on each nm²", "method": "Plane-wave PAW DFT in VASP 6.6.1, with its usual datasets at 450 eV. rev-vdW-DF2 made the structures, from the proposals of the learned potential PET-MAD. RPBE, BEEF-vdW and r²SCAN+rVV10 are single points on those, with all lengths scaled to each one's own lattice. The face is an ideal one, in a small cell with no other defect, and energies are electronic unless they say otherwise. The slab is Rh54, 10.9 Å thick with its lowest 18 atoms held, in a cell of 0.56 nm² by 24.5 Å. Its k-mesh is 3×3 for structures and 4×4 shifted for energies, which are extrapolated from a Gaussian smearing of 0.2 eV, and have a dipole correction. The slab's runs have no spin, and each state was tested for a magnet from one start in rev-vdW-DF2. Against rev-vdW-DF2's, lengths are +1.2% in RPBE, +1.2% in BEEF-vdW, -0.3% in r²SCAN+rVV10. A depth is measured from the surface that a ball of radius 4 Å traces as it rolls over the film's nuclei. An atom is on the face where that is negative, shallow down to 2.15 Å, and deep from there to 4.3 Å.", "search": "PET-MAD relaxed 51 starts of the atom, on the face and under it, and found 4 minima that leave the other atoms on their sites. DFT relaxed the lowest few of each zone, and also started in up to three shallow holes where PET-MAD has no minimum. A zone's state is the lowest that ended there. Any structure in which whole planes of the film had slid was set aside, even if lower, since these values are for the unfaulted film. PET-MAD then tried 96 bands between near minima, and 48 pushes of the atom. A top is the highest saddle that DFT converged on the lowest route that was found between two states, and was followed down on both sides. A route may begin at any site on the face whose depth is less than −0.8 Å, since moves along the face are taken to be easier. A lower state or route may exist, and a hop this near the face needn't have the bulk's barrier.", "known_errors": ["Our check against measurements, mostly quoted ones, had only lone atoms in pure metals, with no halogen and only two on a lattice site. It added the interstitials' zero-point energies. For the deepest H's energy against the enthalpy of solution in the bulk, in 14 cases (H), rev-vdW-DF2 was off by a mean 0.11 eV (24% of their mean size), and by 21% in the changes between them, which met our mark. The first figure is 42% in RPBE, 52% in BEEF-vdW and 23% in r²SCAN+rVV10. For the face's state against the deepest, beside the enthalpy of segregation, in 15 cases (C, S, Si and H), rev-vdW-DF2 was off by a mean 0.29 eV (23% of their mean size), and by 56% in the changes between them, which missed our mark. The first figure is 25% in RPBE, 25% in BEEF-vdW and 30% in r²SCAN+rVV10. Those on a lattice site were off by 0.70 eV (50%) and 0.75 eV (79%), against measurements that we had marked beforehand as weak.", "For the barriers against measured ones, most of which are of diffusion in the bulk and were set beside the inner hop's, in 15 cases (C, H, N and O), rev-vdW-DF2 was off by a mean 0.24 eV (18% of their mean size), and by 34% in the changes between them, which missed our mark. The first figure is 17% in RPBE, 19% in BEEF-vdW and 19% in r²SCAN+rVV10.", "In random samples, the differences between a case's states and tops moved by a mean 0.01 eV (1% of their mean size) and at most 0.10 eV, in 174 cases, with two more k-points each way in rev-vdW-DF2. Lone atoms' formation energies then moved by a mean 0.01 eV (1% of their mean size) and at most 0.14 eV, in 171 cases. The Bader charges' grid wasn't tested.", "Our DFT code, a second code with its own datasets, differed on the energies between states and tops by a mean 0.02 eV (1% of their mean size) and at most 0.14 eV, in 122 cases, and in r²SCAN+rVV10 by a mean 0.02 eV (1% of their mean size) and at most 0.15 eV, in 122 cases. It didn't repeat the formation energies.", "On lattice sites, a larger slab moved those differences in rev-vdW-DF2 by a mean 0.11 eV (13% of their mean size) and at most 0.53 eV, in 18 cases, and the formation energies by a mean 0.09 eV (5% of their mean size) and at most 0.59 eV, in 20 cases.", "Between the atoms, a larger slab moved those differences in rev-vdW-DF2 by a mean 0.08 eV (4% of their mean size) and at most 0.37 eV, in 9 cases, and the formation energies by a mean 0.05 eV (4% of their mean size) and at most 0.20 eV, in 9 cases.", "With three times the starts, on the same potential, 1 of 119 states and 1 of 15 tops were new or over 0.05 eV lower."], "states": {"on the face": {"formation_energy_eV": {"from": "solid Si", "rev-vdW-DF2": -1.27, "RPBE": -1.14, "BEEF-vdW": -1.09, "r²SCAN+rVV10": -1.32, "range": "0.23 eV, 19% of their mean size", "signs": "agree"}, "in_rev-vdW-DF2": {"depth_Å": -1.97, "height_over_the_clean_face's_outermost_atoms_Å": 1.69, "nearest_neighbours_Å": {"Rh": [2.32, 2.32, 2.32]}, "bader_charge_e": 0.8, "largest_move_of_a_film_atom_Å": 0.11, "strain_energy_of_the_film_without_its_guests_on_the_structures_mesh_eV": 0.13, "wavenumbers_cm-1": "205 209 333", "it_and_its_neighbours_Å": "Si 0.00 0.00 1.69; Rh 1.42 -0.82 0.06; Rh 0.00 1.64 0.06; Rh -1.42 -0.82 0.06"}}, "shallow": "No minimum was found that leaves the other atoms on their sites. DFT's starts there ended 3 with one of the film's atoms moved by over 1.5 Å. The lowest structure at that depth, with one of the film's atoms moved by over 1.5 Å, lies +0.35 eV from the state on the face, in rev-vdW-DF2 on the structures' mesh.", "deep": {"formation_energy_eV": {"from": "solid Si", "rev-vdW-DF2": 1.67, "RPBE": 1.24, "BEEF-vdW": 1.25, "r²SCAN+rVV10": 1.6, "range": "0.43 eV, 30% of their mean size", "signs": "agree"}, "energy_over_that_on_the_face_eV": {"rev-vdW-DF2": 2.94, "RPBE": 2.38, "BEEF-vdW": 2.34, "r²SCAN+rVV10": 2.92, "range": "0.60 eV, 23% of their mean size", "signs": "agree"}, "in_rev-vdW-DF2": {"depth_Å": 3.21, "height_over_the_clean_face's_outermost_atoms_Å": -3.11, "nearest_neighbours_Å": {"Rh": [2.2, 2.2, 2.2, 2.2, 2.2, 2.2]}, "bader_charge_e": 1.78, "largest_move_of_a_film_atom_Å": 0.43, "strain_energy_of_the_film_without_its_guests_on_the_structures_mesh_eV": 3.06, "wavenumbers_cm-1": "453 455 507", "it_and_its_neighbours_Å": "Si 0.00 0.00 -3.11; Rh 0.00 1.74 -4.46; Rh 1.50 -0.87 -4.46; Rh -1.52 0.88 -1.78; Rh 0.00 -1.76 -1.78; Rh 1.52 0.88 -1.78; Rh -1.50 -0.87 -4.46"}}}, "barriers": {"rates": "By transition-state theory for one atom, at kT/h over the highest in free energy of the top and the two states, with no tunnelling or count of equivalent paths. Only that atom vibrates, harmonically and as in rev-vdW-DF2, with modes under 50 cm⁻¹ raised to that. At a top it has the two modes across its own motion.", "°C": [200, 300, 400], "from the face to the deep state": {"route": "PET-MAD's route has 2 saddles, of which DFT tried the highest 1.", "inward": {"barrier_eV": {"rev-vdW-DF2": 3.28, "RPBE": 2.57, "BEEF-vdW": 2.64, "r²SCAN+rVV10": 3.21, "range": "0.71 eV, 24% of their mean size"}, "rev-vdW-DF2_zero_point_change_to_the_top_eV": 0.0, "rev-vdW-DF2_prefactor_at_300_°C_per_s": "3.8e+12", "log10_rate_constant_per_s": {"rev-vdW-DF2": [-22.3, -16.2, -11.9], "RPBE": [-14.8, -10.0, -6.6], "BEEF-vdW": [-15.5, -10.6, -7.1], "r²SCAN+rVV10": [-21.6, -15.6, -11.4], "range": [7.5, 6.2, 5.3]}}, "outward": {"no_single_barrier_or_rate": "In rev-vdW-DF2 on the structures' mesh, the route passes a minimum 1.59 eV under this state, at a depth of 2.0 Å, from which it has to climb 2.02 eV. That minimum would hold the atom, and the top's height wouldn't give the time that this way takes.", "top_over_this_state_eV": {"rev-vdW-DF2": 0.34, "RPBE": 0.19, "BEEF-vdW": 0.3, "r²SCAN+rVV10": 0.29, "range": "0.15 eV, 54% of their mean size"}}, "top_in_rev-vdW-DF2": {"depth_Å": 0.67, "height_over_the_clean_face's_outermost_atoms_Å": -0.29, "nearest_neighbours_Å": {"Rh": [2.22, 2.33, 2.42, 2.43, 2.52, 2.53, 2.68]}, "bader_charge_e": 1.13, "largest_move_of_a_film_atom_Å": 2.11, "strain_energy_of_the_film_without_its_guests_on_the_structures_mesh_eV": 5.84, "wavenumbers_cm-1": "229 438", "it_and_its_neighbours_Å": "Si 0.00 0.00 -0.29; Rh -1.17 0.14 1.59; Rh 1.06 0.75 -2.23; Rh 2.41 -0.07 -0.04; Rh -1.30 -2.06 -0.34; Rh -1.61 0.66 -2.11; Rh 1.00 2.30 0.04; Rh 1.11 -2.43 -0.03"}, "minima_on_its_two_sides_in_rev-vdW-DF2": {"outer": {"is": "with one of the film's atoms moved by over 1.5 Å", "depth_Å": 0.58, "eV_against_the_top_on_the_structures_mesh": -2.86}, "inner": {"is": "with one of the film's atoms moved by over 1.5 Å", "depth_Å": 1.97, "eV_against_the_top_on_the_structures_mesh": -2.02}}}}, "doubts": ["Some of these results are doubtful; see the notes after them."], "notes_on_the_results": {"doubts": ["The deep state isn't the lowest that was found. A structure with one of the film's atoms moved by over 1.5 Å lies 0.65 eV lower, in rev-vdW-DF2 on the structures' mesh, and such structures weren't sought for themselves."]}, "run_times": ["rev-vdW-DF2 single points on a crystal at several volumes in VASP, 2 runs (1 to 2 atoms): 361 to 395 s each on 16 vCPUs (AMD EPYC).", "RPBE single points on a crystal at several volumes in VASP, 2 runs (1 to 2 atoms): 23 to 28 s each on 16 vCPUs (AMD EPYC, Intel Xeon).", "BEEF-vdW single points on a crystal at several volumes in VASP, 2 runs (1 to 2 atoms): 242 to 395 s each on 16 vCPUs (AMD EPYC, Intel Xeon).", "r²SCAN+rVV10 single points on a crystal at several volumes in VASP, 2 runs (1 to 2 atoms): 82 to 367 s each on 16 vCPUs (AMD EPYC).", "a search with the learned potential PET-MAD, 5 runs (54 to 55 atoms): 14 to 4,869 s each on 16 vCPUs (AMD EPYC, Intel Xeon).", "rev-vdW-DF2 relaxation of a slab in VASP, with the learned potential PET-MAD choosing the steps, 10 runs (54 to 55 atoms): 823 to 3,242 s each on 16 vCPUs (AMD EPYC, Intel Xeon).", "rev-vdW-DF2 single point on a slab in VASP, with Bader's charges by critic2, 5 runs (54 to 55 atoms): 605 to 1,246 s each on 16 vCPUs (AMD EPYC).", "RPBE, BEEF-vdW and r²SCAN+rVV10 single points on a slab in VASP, 4 runs (54 to 55 atoms): 2,144 to 4,900 s each on 16 vCPUs (AMD EPYC, Intel Xeon).", "rev-vdW-DF2 test for spin in VASP (54 atoms): 7,492 s on 16 vCPUs (AMD EPYC).", "rev-vdW-DF2 test for spin, force constants of a guest, and single point without it in VASP, 3 runs (55 atoms): 2,610 to 5,034 s each on 16 vCPUs (AMD EPYC).", "rev-vdW-DF2 search for a saddle in VASP, with the learned potential PET-MAD choosing the steps (55 atoms): 2,211 s on 16 vCPUs (AMD EPYC).", "rev-vdW-DF2 relaxations from a saddle's two sides in VASP, with the learned potential PET-MAD choosing the steps (55 atoms): 7,311 s on 16 vCPUs (Intel Xeon).", "rev-vdW-DF2 band between two minima in VASP, with the learned potential PET-MAD choosing the steps (55 atoms): 20,114 s on 32 vCPUs (AMD EPYC)."]}